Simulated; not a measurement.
{"formula": "BaPt", "space_group": "P6_3/mmc", "property": "surface energy and work function", "of": {"face": "(1 0 -1 0)", "termination": "Ba, with 2 Pt at 1.47 Å beneath it as cut"}, "method": {"name": "r²SCAN on a slab", "program": "dft", "known_error": "In our r²SCAN tests, work functions were 0.2 eV too low on average and up to 0.7 (37 faces of 16 crystals), and five elements' mean surface energies within 21% of measurement; compounds' are untested."}, "notes": ["Those differ slightly, which adds to the error of any difference between the runs, and can by itself fail a check.", "The surface stress is rough: in our test on one face of a metal, it went from 0.8 to 1.9 N/m with the mesh and the thickness.", "The cut breaks 14.4 Ba–Ba (4.01 Å) and 14.4 Ba–Pt (3.24 Å) bonds per nm², for the two new faces together.", "The slab is bare and stoichiometric. A learned potential (PET-OMat) chose its cut and starting positions, from which r²SCAN relaxed it. A reconstruction may have been missed, and no other thickness was tried.", "The values leave out spin–orbit coupling."], "caution": "The crystal's structure or ground state is in some doubt; see the notes after the results.", "structure": {"cell": {"a": 5.082, "c": 5.452}, "sites": [["Ba", "2c", "1/3", "2/3", 0.25], ["Pt", "2a", 0, 0, 0]], "relaxed_in": "r²SCAN", "starting_structure": "a measured one from the Crystallography Open Database", "slab": {"atoms": 16, "thickness_A": 17.6, "surface_cell": {"a": 5.08, "b": 5.45, "gamma": 90.0}}}, "values": {"surface_energy_J_per_m2": 0.6, "work_function_eV": 1.79, "tensile_surface_stress_averaged_over_directions_N_per_m": 1.7, "outer_atoms_move_out_from_slab_middle_A": {"Ba": -0.07}}, "ground_state": {"method": "r²SCAN", "program": "dft", "energy_above_hull_meV_per_atom": 0, "magnetic_order": "none"}, "notes_on_the_results": {"notes": ["The remaining notes are on the crystal's structure and ground state.", "Learned potentials relaxed some other structures of this formula and put them higher, and DFT didn't calculate them, so one may still be lower."]}, "run_times": {"this_property": ["The learned potential PET-OMat, first guess at the structure, which DFT may not use (4 atoms): 10 s on 4 vCPUs (AMD EPYC).", "The learned potential PET-OMat, screening and relaxations of candidate slabs, 3 runs (at most 112 atoms): from 24 s (1 face) to 84 s (13 faces) on 16 vCPUs (Intel Xeon), summing to 2.4 min.", "r²SCAN relaxation in a fixed cell, 5 runs (cell with vacuum, 4 steps): from 21 s (16 atoms, 56 k-points) to 62 s (40 atoms, 20 k-points) on 16 vCPUs (AMD EPYC), summing to 3.5 min.", "r²SCAN single point (16 atoms, 110 k-points, cell with vacuum): 35 s on 16 vCPUs (AMD EPYC).", "r²SCAN single point, 4 runs: from 19 s (4 atoms, 1,452 k-points) to 2.8 min (4 atoms, 2,299 k-points) on 4 vCPUs (AMD EPYC), summing to 5.1 min.", "r²SCAN single point, 5 runs: from 17 s (8 atoms, 924 k-points) to 1.8 min (40 atoms, 48 k-points, cell with vacuum) on 16 vCPUs (AMD EPYC), summing to 5.2 min.", "Together these used 3.5 vCPU-hours.", "These runs were for 5 cuts of its faces together."]}}